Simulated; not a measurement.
{"formula": "BiFeO3", "space_group": "R3m", "property": "a calculation that gave no result", "of": {"calculation": "a switching path"}, "method": {"name": "a switching path, for the crystal as relaxed in r²SCAN+U (U = 2.5 eV on Fe)", "program": "The DFT code for the ground state"}, "notes": ["The remaining notes are on the crystal's structure and ground state.", "A real form can lie above another if it is made at high pressure or temperature. DFT can also misrank two forms, as r²SCAN puts rutile above anatase, and hcp Co above bcc.", "In our tests on oxides, the gap in r²SCAN with a U missed measured ones by 0.5 eV on average, and was about as often too wide as too narrow.", "r²SCAN+U can choose the wrong magnetic order, or give one to a crystal that really has none."], "structure": {"cell": {"a": 5.626, "c": 7.113}, "sites": [["Bi", "3a", 0, 0, 0], ["Fe", "3a", 0, 0, 0.4245], ["O", "9b", 0.1575, 0.8425, 0.2181]], "relaxed_in": "r²SCAN+U (U = 2.5 eV on Fe)", "starting_structure": "a calculated one from the Materials Project"}, "ground_state": {"method": "r²SCAN+U", "program": "dft", "energy_above_hull_meV_per_atom": 23, "magnetic_order": "antiferromagnetic"}, "notes_on_the_results": {"notes": ["The reference, a non-polar structure from which the polarisation would be measured, couldn't be relaxed, or changed too far as it relaxed.", "The remaining notes are on the crystal's structure and ground state.", "Another structure of this formula, a measured one (COD 2102909) in space group R3c, lies 20 meV per atom below the crystal."]}, "run_times": {"this_calculation": ["r²SCAN+U relaxation (10 atoms, 4×4×4 k-mesh, spin-polarised, 29 steps): 4.8 min on 4 vCPUs (Intel Xeon).", "r²SCAN+U single point (10 atoms, 7×7×7 k-mesh, spin-polarised): 51 s on 4 vCPUs (Intel Xeon).", "Together these used 23 vCPU-minutes."]}}